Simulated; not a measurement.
{"formula": "NH4MnPO4·H2O", "space_group": "Pmn2_1", "property": "magnetic ground state among collinear orders", "method": {"name": "r²SCAN+U+rVV10 (U = 1.7 eV on Mn)", "program": "dft", "known_error": "On oxides and halides with a U in our tests, it told rightly whether a magnet has a net moment or is an antiferromagnet in 158 of 184, missed measured ordered moments by 0.3 μB on average, and gave an order to 10 of 11 that really have none. Its competing phases and elements may have used one too. Put on one zero, their energies agreed within 0.13 meV per atom in nine of ten, but about one magnetic run in fifty ended in another state."}, "notes": ["The moments are spins alone, and a site's is that within a sphere whose radius is about 0.4 of its atom's shortest bond.", "In our tests on oxides of divalent Mn or Ni, the gap in r²SCAN with a U was mostly too narrow, by up to 1.8 eV."], "caution": "Some of these results are doubtful; see the notes after them.", "structure": {"cell": {"a": 5.701, "b": 8.806, "c": 4.826}, "sites": [["N", "2a", 0, 0.0271, 0], ["H", "2a", 0, 0.9576, 0.1754], ["H", "2a", 0, 0.9623, 0.8184], ["H", "4b", 0.1358, 0.3013, 0.566], ["H", "4b", 0.1487, 0.0929, 1.004], ["Mn", "2a", 0, 0.4753, 0.1212], ["P", "2a", 0, 0.7005, 0.5533], ["O", "2a", 0, 0.2885, 0.4448], ["O", "2a", 0, 0.6689, 0.8628], ["O", "2a", 0, 0.8728, 0.501], ["O", "4b", 0.2164, 0.6263, 0.4087]], "relaxed_in": "r²SCAN+U+rVV10 (U = 1.7 eV on Mn)", "starting_structure": "a measured one, of the deuterated compound, from the Crystallography Open Database"}, "values": {"magnetic_order": "antiferromagnetic", "kind_of_order_is_decided_in_this_method": true, "net_moment_μB_per_formula_unit": 0.0, "site_moments_μB": {"Mn": [4.22, -4.22]}, "list_of_orders": [{"order": "the ground state's order (spins opposed in all of the Mn–Mn pairs at 3.76 Å, none at 4.83 Å and none at 8.81 Å)", "energy_meV_per_magnetic_atom": -9.9}, {"order": "spins opposed in all of the Mn–Mn pairs at 3.76 Å, none at 4.83 Å and all at 8.81 Å", "energy_meV_per_magnetic_atom": -9.9}, {"order": "spins opposed in half of the Mn–Mn pairs at 3.76 Å, all at 4.83 Å and all at 8.81 Å", "energy_meV_per_magnetic_atom": -6.5}, {"order": "spins opposed in half of the Mn–Mn pairs at 3.76 Å, all at 4.83 Å and none at 8.81 Å", "energy_meV_per_magnetic_atom": -6.5}, {"order": "parallel spins", "energy_meV_per_magnetic_atom": 0}]}, "ground_state": {"method": "r²SCAN+U+rVV10", "program": "dft", "energy_above_hull_meV_per_atom": 0}, "notes_on_the_results": {"notes": ["By their coarse meshes of k-points, the list's energies can be several meV off.", "Spins are opposed in all of the Mn–Mn pairs at 3.76 Å and in none at 4.83 Å. The spins form alternating (100) layers, 2.9 Å apart.", "This is the lowest state found from ten collinear starts. The list's distances and energies, per Mn, are from rougher runs with fewer k-points, on the structure relaxed from parallel spins. With the two compared states relaxed and with the full k-points, this state lies 10.1 meV per Mn below parallel spins. The list leaves out further states, from −6.0 up."]}}